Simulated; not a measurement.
{"step": "HCHO* → CH2* + O*", "covered_by": "hfac*, 2 in the cell, or 1.3 a nm²", "abbreviations": {"hfac": "hexafluoroacetylacetonate, C5HO2F6"}, "face": "Ru(0001)", "about": "Part of a network of reactions for the thermal atomic layer deposition of Ru on itself. The slab was cut from the crystal at rev-vdW-DF2's lattice (a = 2.711, c = 4.276 Å), and is 6.4 Å thick, with its lowest 50% of atoms held. In rev-vdW-DF2's tests of this slab with Cl, CO and an adatom, a finer k-mesh than the energies' moved an energy of adsorption by up to 0.01 eV (0.5%), a wider cell (where the site was the same) by 0.01 eV (0.6%), and more held layers by 0.07 eV (3.3%), where the percentages are of those energies' mean size.", "method": "Plane-wave PAW DFT in our DFT code. rev-vdW-DF2 made the structures and vibrations, from starts that learned potentials proposed, and r²SCAN+rVV10, optB88-vdW and RPBE are single points on those structures. optB88-vdW is close kin to rev-vdW-DF2, so their agreement shows little. RPBE has no dispersion, so it binds large fragments too weakly, to the slab and to each other. A star marks what is adsorbed. Energies are electronic, with no zero-point energy unless they say so. PET-MAD ran with D3 dispersion. The slab is Ru100, with its lowest 50 atoms held, in a cell of 1.59 nm² by 25 Å, with a dipole correction. Its k-mesh is 2×2 shifted for structures and 3×3 shifted for energies, which are extrapolated from a Gaussian smearing of 0.2 eV. Each energy had a search for lower electronic states. rev-vdW-DF2's also tested for a magnet, and the other methods have spin only where it found one. In a bond or a structure the slab's atoms are marked (s) and the layer's (l), and z is from the slab's highest atom under the layer alone. Atoms count as bonded within 1.22 times the sum of their covalent radii plus 0.1 Å, and hollows of different stacking aren't told apart. Wavenumbers are with the slab held still, so by the reduced mass the stretch of a bond to one of its atoms is too low, by up to about half where that atom is much the lighter. The layer is held still too, so the stretch of a heavy atom's bond to one of its light atoms can be several times too low. The layer's copies are spectators, and whatever the equation names is added to them. Every structure has that same count, which stay whole on the slab but are arranged anew, and its energy is taken against the layer alone, as its own search arranged it, which needn't be the lowest way. What is added can squeeze the spectators into the rest of a small cell, which can cost more than on a wide face at this coverage. Only a metal atom that is added, bare or in a complex, may bond to spectators, and not if one of its ligands is their like. Any other bond to one counts as another species, and so as another step. Whether such a layer would form, or last at a process's temperature, isn't tested here. Each reactant and product is at its lowest found, in a cell of its own with the whole layer.", "the_layer_alone_in_rev-vdW-DF2": {"copies_by_their_bonds": {"C to 1 Ru (×2); C to 2 Ru; O to 2 Ru (×2)": 2}}, "search": "The learned potential PET-MAD began 18 scans and 40 guesses with the bonds half made, tried tops in 112 further arrangements of the spectators, and refined the lowest. DFT tried 3 of its lowest paths, and a lower one may exist. Moves between sites, of the spectators too, are taken to be faster than the step.", "known_errors": ["Against 15 barriers of small molecules on Ru, Rh, Ir and NiAl, derived from measurements (three are those of functionals that match molecular beams, one of them RPBE), the mean absolute error was 0.41 eV (46% of the mean size) in rev-vdW-DF2, 0.50 (55%) in r²SCAN+rVV10, 0.35 (39%) in optB88-vdW and 0.16 (18%) in RPBE. On average rev-vdW-DF2 put the 7 from the gas 0.56 eV (77%) too low, the 5 splittings on the surface 0.29 eV (31%) too low and the 3 recombinations 0.28 eV (22%) too high. In rev-vdW-DF2, 29 differences between them of over 0.2 eV (0.87 on average) were 58% off, and 86% had the right sign. So rev-vdW-DF2 missed our pass mark (0.2 eV and 25%, with differences under 50% off and 85% right in sign). RPBE met it. Trends between faces are barely tested. No measured case had a halogen, a precursor or a large ligand, or was on Mo or a silicide.", "That check is of clean faces. Among spectators only two values were checked, water's binding among O on Ru and CO's barrier to burning among O on Rh (with 0.44 of a layer, against the measured 0.5), and the mean absolute error was 0.18 eV (20% of the mean size) in rev-vdW-DF2, 0.33 (37%) in r²SCAN+rVV10, 0.18 (21%) in optB88-vdW and 0.27 (30%) in RPBE. These are too few for a pass.", "A lower arrangement may exist. A fragment that is no step's reactant has seldom had such a start.", "Of 161 random states and tops on covered faces, a search twice as long from another seed found one lower by over 0.1 eV for 29 (18%), by 1.12 eV at most, and only a higher one for 25. It found one for 1 of the 2 that had none.", "In 14 random cases with no spin in the narrower cells, VASP's r²SCAN+rVV10 gave the saddles' heights over their two ends within 0.008 eV of this program's on average (1.0% of their mean size), and 0.04 eV at worst."], "outcome": "The top is a saddle that was converged on DFT's forces, with a negative curvature along its mode. DFT relaxations from its two sides gave the structures before and after it. Those could stop at 0.05 eV/Å, so either may be a shelf and no true minimum.", "top_above_the_reactants_eV": {"covered": {"rev-vdW-DF2": 0.88, "r²SCAN+rVV10": 0.92, "optB88-vdW": 0.94, "RPBE": 0.94, "range": "0.06 eV, 7% of their mean size (0.06 eV without RPBE)"}, "clean": {"rev-vdW-DF2": 0.83, "r²SCAN+rVV10": 0.89, "optB88-vdW": 0.82, "RPBE": 0.85}}, "top_above_the_free_molecule_eV": {"covered": {"rev-vdW-DF2": -0.57, "r²SCAN+rVV10": -0.74, "optB88-vdW": -0.49, "RPBE": 0.36, "range": "1.10 eV, 204% of their mean size (0.25 eV without RPBE)", "signs": "differ, but only by RPBE's"}, "clean": {"rev-vdW-DF2": -0.56, "r²SCAN+rVV10": -0.72, "optB88-vdW": -0.54, "RPBE": 0.26}}, "top_above_the_products_eV": {"covered": {"rev-vdW-DF2": 2.12, "r²SCAN+rVV10": 2.31, "optB88-vdW": 2.09, "RPBE": 2.1, "range": "0.22 eV, 10% of their mean size (0.22 eV without RPBE)"}, "clean": {"rev-vdW-DF2": 2.01, "r²SCAN+rVV10": 2.24, "optB88-vdW": 1.9, "RPBE": 1.87}}, "reaction_energy_eV": {"covered": {"rev-vdW-DF2": -1.24, "r²SCAN+rVV10": -1.39, "optB88-vdW": -1.14, "RPBE": -1.16, "range": "0.25 eV, 20% of their mean size (0.25 eV without RPBE)", "signs": "agree"}, "clean": {"rev-vdW-DF2": -1.17, "r²SCAN+rVV10": -1.35, "optB88-vdW": -1.08, "RPBE": -1.02}}, "rise_of_the_top_from_the_clean_face_eV": {"rev-vdW-DF2": -0.01, "r²SCAN+rVV10": -0.02, "optB88-vdW": 0.05, "RPBE": 0.1, "range": "0.12 eV, of values near zero (0.07 eV without RPBE)", "signs": "too near zero to tell"}, "rates": {"about": "By transition-state theory, at kT/h over the highest in free energy of the top and the two sides, with no tunnelling, diffusion or count of equivalent paths. Where two fragments meet, a constant is per site, and is to be multiplied by both coverages. The adsorbate's atoms vibrate harmonically on a rigid slab, with imaginary modes and those under 50 cm⁻¹ raised to that, which understates the entropy of what is loosely bound. They leave out the layer's own vibrations and the entropy of its arrangements.", "°C": [200, 300, 400], "forward": {"rev-vdW-DF2_zero_point_change_to_the_top_eV": -0.11, "rev-vdW-DF2_prefactor_over_the_top_at_300_°C_per_s": "8.9e+12", "log10_rate_constant_per_s": {"rev-vdW-DF2": [4.7, 6.2, 7.3], "r²SCAN+rVV10": [4.2, 5.8, 6.9], "optB88-vdW": [4.0, 5.6, 6.8], "RPBE": [4.0, 5.6, 6.8], "range": [0.7, 0.6, 0.5], "range_without_RPBE": [0.7, 0.6, 0.5]}}, "backward": {"rev-vdW-DF2_zero_point_change_to_the_top_eV": 0.01, "rev-vdW-DF2_prefactor_over_the_top_at_300_°C_per_s": "1.4e+13", "log10_rate_constant_per_s": {"rev-vdW-DF2": [-9.6, -5.6, -2.8], "r²SCAN+rVV10": [-11.6, -7.3, -4.2], "optB88-vdW": [-9.2, -5.3, -2.5], "RPBE": [-9.4, -5.5, -2.7], "range": [2.4, 2.0, 1.7], "range_without_RPBE": [2.4, 2.0, 1.7]}}, "from_the_gas": {"about": "Of an ideal gas that is trapped at every collision, and then either leaves or takes this step, on 15 sites a nm². It assumes a free way to where the path begins, which may be a ready hole in the layer, so the real chance may be orders of magnitude lower.", "collisions_per_site_and_s_at_10_Pa": [15000.0, 13000.0, 12000.0], "log10_chance_per_collision_if_the_way_in_is_free": {"rev-vdW-DF2": [0.0, 0.0, -0.2], "r²SCAN+rVV10": [0.0, 0.0, 0.0], "optB88-vdW": [0.0, -0.2, -0.4], "RPBE": [-7.9, -7.2, -6.6], "range": [7.9, 7.2, 6.6], "range_without_RPBE": [0.0, 0.2, 0.4]}}}, "in_rev-vdW-DF2": {"apart": {"HCHO*": "C to 1 Ru; O to 2 Ru", "CH2*": "C to 3 Ru; H to 1 Ru", "O*": "O to 3 Ru"}, "along_the_path": {"before": {"eV_against_the_top_on_the_structures_mesh": -0.73, "parting_C1–O4_Å": 1.36, "bonded": "C to 2 Ru; H to 1 Ru; O to 2 Ru"}, "top": {"eV_against_the_top_on_the_structures_mesh": 0.0, "parting_C1–O4_Å": 1.82, "bonded": "C to 2 Ru; H to 1 Ru; O to 2 Ru"}, "after": {"eV_against_the_top_on_the_structures_mesh": -1.84, "parting_C1–O4_Å": 2.89, "bonded": "C to 3 Ru; H to 1 Ru; O to 3 Ru"}}, "at_the_top": {"bonds_to_the_slab_Å": {"C1–Ru(s)": [2.06, 2.19], "H3–Ru(s)": [1.98], "O4–Ru(s)": [2.04, 2.08]}, "own_bonds_Å": {"C1–H2": 1.1, "C1–H3": 1.15}, "bader_charge_e": -0.81, "bader_charges_e": {"C1": -0.21, "H2": 0.12, "H3": 0.06, "O4": -0.77}, "work_function_eV": {"the_layer_alone": 5.59, "with_it": 5.53}, "wavenumbers_cm-1": "595i 157 254 302 470 489 595 717 897 1337 2461 3039", "to_the_nearest_spectators_Å": ["H2–F(l) 2.75", "H2–F(l) 2.93"], "structure_Å": "C1 0.00 0.00 1.55; H2 -0.63 0.08 2.44; H3 0.93 -0.62 1.83; O4 0.89 1.59 1.43; Ru(s) 0.90 -1.18 -0.07; Ru(s) -0.46 1.22 -0.05; Ru(s) 2.29 1.21 -0.06; F(l) -2.33 -2.05 2.79; F(l) -2.72 2.12 2.73"}}, "notes": ["Some of the clean face's values are from a cell of another width."], "doubts": ["The barrier to getting through the layer from the gas has no estimate here, and may be what limits this step."], "run_times": ["a search for a fragment's layers with the learned potential PET-MAD (212 atoms): 6,185 s on 16 vCPUs (AMD EPYC).", "anneals by molecular dynamics, and relaxations with a learned potential, and not DFT (128 atoms): 89 s on one shared H100.", "relaxations with a learned potential, and not DFT (128 atoms): 2 s on one shared H100.", "rev-vdW-DF2 relaxation of a slab in our DFT code, 4 runs (128 atoms): 179 to 399 s each on 16 vCPUs (AMD EPYC, Intel Xeon).", "a run of our DFT code that needed more memory, 2 runs (128 to 132 atoms): 363 to 1,024 s each on 16 vCPUs (AMD EPYC).", "rev-vdW-DF2 single point on a slab in our DFT code, with a search for lower electronic states, 2 runs (128 to 132 atoms): 447 to 468 s each on 32 vCPUs (AMD EPYC).", "a search for a fragment's poses with the learned potential PET-MAD (104 atoms): 192 s on 16 vCPUs (AMD EPYC).", "a search for a step's saddles with the learned potential PET-MAD, 2 runs (104 to 132 atoms): 784 to 1,224 s each on 16 vCPUs (AMD EPYC).", "a search for a fragment's poses among spectators with the learned potential PET-MAD (132 atoms): 500 s on 16 vCPUs (AMD EPYC).", "rev-vdW-DF2 search for a saddle and its ends in our DFT code, with the learned potential PET-MAD choosing the steps (132 atoms): 1,608 s on 16 vCPUs (AMD EPYC).", "rev-vdW-DF2 single point on a slab in our DFT code, with a search for lower electronic states, 2 runs (128 atoms): 69 to 893 s each on 16 vCPUs (AMD EPYC).", "r²SCAN+rVV10 single point on a slab in our DFT code, with a search for lower electronic states, 2 runs (128 to 132 atoms): 547 to 574 s each on 16 vCPUs (Intel Xeon).", "optB88-vdW single point on a slab in our DFT code, with a search for lower electronic states, 2 runs (128 to 132 atoms): 141 to 142 s each on 16 vCPUs (AMD EPYC, Intel Xeon).", "RPBE single point on a slab in our DFT code, with a search for lower electronic states, 2 runs (128 to 132 atoms): 97 to 119 s each on 16 vCPUs (AMD EPYC).", "rev-vdW-DF2 force constants of an adsorbate by finite differences in our DFT code (132 atoms): 1,026 s on 16 vCPUs (AMD EPYC)."]}